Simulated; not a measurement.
{"formula": "NaMnP2O7", "space_group": "P2_1", "property": "Bader charges", "method": {"name": "r²SCAN+U (U = 1.7 eV on Mn), with Bader's analysis of the density", "program": "our DFT code", "known_error": "In our tests on over 100 crystals, our DFT code's and VASP's mean charges of an element differed by 0.01 e in the median, and by about 0.3 e at most, in perchlorates, where our DFT code's match a calculation with all the electrons."}, "notes": ["Sites are numbered by element in the order of the structure's list, and are given only where an element's atoms differ by 0.05 e or more.", "A Bader charge is not an oxidation state: in a salt it's usually smaller, and in an alloy it also counts how the atoms share the space.", "Our own script averages the atoms' charges, and gives any maximum of the density on a bond between two like atoms of a non-metal or metalloid to those atoms.", "The remaining notes are on the crystal's structure and ground state.", "In our tests on oxides, the gap in r²SCAN with a U missed measured ones by 0.5 eV on average, and was about as often too wide as too narrow.", "r²SCAN+U can choose the wrong magnetic order, or give one to a crystal that really has none."], "values": {"mean_charges_e": {"Na": 0.91, "Mn": 1.98, "P": 3.88, "O": -1.52}, "charges_of_unlike_sites_e": {"O1": -1.49, "O2": -1.48, "O3": -1.47, "O4": -1.48, "O5": -1.55, "O6": -1.55, "O7": -1.61}, "mean_basin_volumes_Å3": {"Na": 9.1, "Mn": 7.9, "P": 2.8, "O": 15.6}}, "structure": {"cell": {"a": 4.744, "b": 8.209, "c": 7.227, "beta": 109.67}, "sites": [["Na", "2a", 0.01, 0, 0.2465], ["Mn", "2a", 0.0101, 0.4201, 0.2293], ["P", "2a", 0.4036, 0.2275, 0.0149], ["P", "2a", 0.403, 0.1456, 0.6181], ["O", "2a", 0.2228, 0.3695, 0.0519], ["O", "2a", 0.215, 0.9912, 0.6076], ["O", "2a", 0.2647, 0.6062, 0.3255], ["O", "2a", 0.2633, 0.7377, 0.8661], ["O", "2a", 0.2802, 0.0612, 0.0271], ["O", "2a", 0.2882, 0.2411, 0.4313], ["O", "2a", 0.3652, 0.2632, 0.7866]], "relaxed_in": "r²SCAN+U (U = 1.7 eV on Mn)", "starting_structure": "a calculated one from the Open Quantum Materials Database"}, "ground_state": {"method": "r²SCAN+U", "program": "our DFT code", "energy_above_hull_meV_per_atom": 0, "magnetic_order": "ferromagnetic"}, "run_times": {"this_property": ["Our DFT code, r²SCAN+U single point with Bader charges (22 atoms, 144 k-points, spin-polarised): 1.9 min on 16 vCPUs (Intel Xeon)."]}}